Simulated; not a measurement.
{"formula": "Na3PbCl6", "space_group": "R-3", "property": "Bader charges", "method": {"name": "r²SCAN+rVV10, with Bader's analysis of the density", "program": "our DFT code", "known_error": "In our tests on over 100 crystals, our DFT code's and VASP's mean charges of an element differed by 0.01 e in the median, and by about 0.3 e at most, in perchlorates, where our DFT code's match a calculation with all the electrons."}, "notes": ["Sites are numbered by element in the order of the structure's list, and are given only where an element's atoms differ by 0.05 e or more.", "A Bader charge is not an oxidation state: in a salt it's usually smaller, and in an alloy it also counts how the atoms share the space.", "Our own script averages the atoms' charges, and gives any maximum of the density on a bond between two like atoms of a non-metal or metalloid to those atoms.", "The values leave out spin–orbit coupling."], "caution": "The crystal's structure or ground state is in some doubt; see the notes after the results.", "values": {"mean_charges_e": {"Na": 0.89, "Pb": 1.54, "Cl": -0.7}, "charges_of_unlike_sites_e": {"Pb1": 1.32, "Pb2": 1.76, "Cl1": -0.8, "Cl2": -0.6}, "mean_basin_volumes_Å3": {"Na": 9.7, "Pb": 20.5, "Cl": 35.1}}, "structure": {"cell": {"a": 11.692, "c": 13.645}, "sites": [["Na", "18f", 0.0556, 0.4558, 0.3745], ["Pb", "3a", 0, 0, 0], ["Pb", "3b", 0, 0, 0.5], ["Cl", "18f", 0.0087, 0.2192, 0.8973], ["Cl", "18f", 0.0438, 0.1904, 0.3857]], "relaxed_in": "r²SCAN+rVV10", "starting_structure": "a calculated one from the Alexandria database"}, "ground_state": {"method": "r²SCAN+rVV10", "program": "our DFT code", "energy_above_hull_meV_per_atom": 60, "magnetic_order": "none"}, "notes_on_the_results": {"notes": ["The basins leave out 3% of the cell, where the density is under 0.001 electrons per bohr³.", "The remaining notes are on the crystal's structure and ground state.", "At its size, the gap in r²SCAN+rVV10 is typically 20 to 40% too narrow, by our tests, and can be under half the real one."]}, "run_times": {"this_property": ["Our DFT code, r²SCAN+rVV10 single point with Bader charges (20 atoms, 81 k-points): 12 s on 16 vCPUs (Intel Xeon)."]}}